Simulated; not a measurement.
{"formula": "Na4HgP2", "space_group": "R-3m", "property": "point defect", "of": {"defect": "interstitial P"}, "method": {"name": "DD-RSH-CAM supercell at one k-point, with the atoms held where r²SCAN+rVV10 left them after a search in PBEsol, and corrected for its size", "program": "VASP 6.6.1, with our DFT code for the band gap and the permittivities, and pydefect 0.10.1 for the correction"}, "notes": ["Charges from +3 to −3 were calculated, in a supercell of 56 atoms whose images lie 9.9 Å apart. There, at one mean-value k-point, away from Γ, VASP relaxed 23 defect structures with PBEsol, and then, with r²SCAN+rVV10, the best at each charge that the defect held. A relaxation stops, often at its first step in the second functional, once it is predicted to gain under 4 meV more in the first or 8 meV in the second, and that gain is counted. One that runs out of steps may have up to 50 meV left. The size correction (after Kumagai and Oba) uses a static permittivity of 6.9 to 11.9 by axis.", "VASP then ran DD-RSH-CAM on six of the defect's structures and on the perfect cell, with the atoms held. Those are the states that were stable in r²SCAN or might become so, and the hybrid hasn't tested any other charge. The valence-band top is the perfect cell's highest level, moved by r²SCAN's step from its k-point to the true top, and the gap of 2.1 eV is DD-RSH-CAM's by our DFT code. These values leave out spin–orbit coupling, which narrows the ground state's gap by 0.06 eV. DD-RSH-CAM's share of exact exchange falls from 100% at short range to 19% at long range, which is the inverse of the crystal's electronic permittivity, and is half way between at 0.5 Å.", "Each charge's spin was chosen at a k-point that splits degenerate levels, and in PBEsol unless another came close there, so a higher one may be the true one. Only its likeliest places were calculated, so a lower one may have been missed. Only the nearest neighbours are listed, so longer bonds may be left out.", "The remaining notes are on the crystal's structure and ground state.", "Without spin–orbit coupling, a narrow gap in r²SCAN+rVV10 of a compound of Sb, Te, Hg or Tl can be too wide as well as too narrow."], "structure": {"cell": {"a": 4.949, "c": 25.442}, "sites": [["Na", "6c", 0, 0, 0.2066], ["Na", "6c", 0, 0, 0.4019], ["Hg", "3a", 0, 0, 0], ["P", "6c", 0, 0, 0.0937]], "relaxed_in": "r²SCAN+rVV10", "starting_structure": "a measured one from the Crystallography Open Database"}, "values": {"host_band_gap_eV": 2.11}, "ground_state": {"method": "r²SCAN+rVV10", "program": "our DFT code", "energy_above_hull_meV_per_atom": 0, "magnetic_order": "none"}, "notes_on_the_results": {"notes": ["As the Fermi level rises through the gap, the defect's charge goes from +2 to +1, then 0, then −1. (+2/+1) lies 0.32 eV above the valence-band top and 1.79 eV below the conduction-band bottom. (+1/0) lies 1.13 eV above the valence-band top and 0.98 eV below the conduction-band bottom. (0/−1) lies 1.69 eV above the valence-band top and 0.42 eV below the conduction-band bottom.", "Counting from the valence-band top, the study from r²SCAN+rVV10's energies, in HSE06's gap of 1.6 eV, has (+1/0) at 0.83 eV; (0/−1) at 1.25 eV. That puts (+1/0) 0.76 eV and (0/−1) 0.33 eV below HSE06's conduction-band bottom.", "At a charge of −1, it has 1 P at 2.29 Å, 1 Hg at 2.68 Å and 4 Na at 2.70 to 2.77 Å. At a charge of 0, with one unpaired electron and 82% of the atoms' spin on two P, it has 1 P at 2.13 Å, and one Na atom has moved 0.8 Å away from it. At a charge of +1, it has 2 P at 2.25 Å and 1 Na at 2.72 Å, and 2 Na atoms have moved 0.7 Å away from it. At a charge of +2, with one unpaired electron and 47% of the atoms' spin on one P, it has 2 P at 2.23 Å, and 2 Na atoms have moved 0.7 Å away from it."], "on_the_method": {"known_error": "This sort of defect wasn't checked systematically, but donors' levels deeper than 0.1 eV were 0.4 eV from measured ones on average, and anion vacancies' 0.2 eV."}}, "run_times": {"this_property": ["Our DFT code, r²SCAN DFPT permittivity and Born charges with their ground state (7 atoms, 196 k-points, further k-points of its own for the field's response): 16 s on 16 vCPUs (AMD EPYC).", "Our DFT code, RPA@r²SCAN dielectric matrix at one q-point with its ground state (7 atoms, 4 k-points, 751 empty bands, 150 eV screening cutoff): 17 s on 16 vCPUs (Intel Xeon).", "Our DFT code, DD-RSH-CAM single point (7 atoms, 108 k-points): 37 s on 16 vCPUs (Intel Xeon).", "Our DFT code, DD-RSH-CAM's screened stand-in single point with band energies (7 atoms, 108 k-points, bands at 3 k-points): 26 s on 16 vCPUs (AMD EPYC).", "Our DFT code, r²SCAN single point, 2 runs (7 atoms): 5 s (50 k-points) and 8 s (256 k-points) on 4 vCPUs (AMD EPYC).", "Our DFT code, r²SCAN single point with band energies, 4 runs (7 atoms, 50 k-points): from 6 s (bands at 19 k-points) to 8 s (bands at 56 k-points) on 4 vCPUs (AMD EPYC), summing to 28 s.", "Our DFT code, HSE06 single point with band energies (7 atoms, 108 k-points, bands at 3 k-points): 36 s on 16 vCPUs (Intel Xeon).", "Our DFT code, r²SCAN single point with band energies (7 atoms, 108 k-points, bands at 4 k-points): 7 s on 4 vCPUs (Intel Xeon).", "Our DFT code, r²SCAN DFPT Γ-point phonons, permittivity and Born charges with their ground state (7 atoms, 108 k-points, further k-points of its own for the field's response): 50 s on 16 vCPUs (Intel Xeon).", "pydefect, finite-size charge corrections, 32 runs: 1 to 3 s each on 4 vCPUs, summing to 72 s.", "Its runs, timed or not, include those on the perfect crystal, and the semilocal search for the defect's structures."]}}